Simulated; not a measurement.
{"formula": "Rb3AgCu2Cl8", "space_group": "P-3m1", "property": "magnetic ground state among collinear orders", "method": {"name": "r²SCAN+rVV10", "program": "dft", "known_error": "On oxides and halides that come out as metals without a U in our tests, it told rightly whether a magnet has a net moment or is an antiferromagnet in 25 of 44, and gave moments to 32 of 38 that have no magnetic order. Its competing phases and elements may have used any of our builds. Put on one zero, their energies agreed within 0.13 meV per atom in nine of ten, but about one magnetic run in fifty ended in another state."}, "notes": ["The moments are spins alone, and a site's is that within a sphere whose radius is about 0.4 of its atom's shortest bond.", "A label such as Cl1 counts that element's sites, in the structure's order.", "r²SCAN binds monovalent Cu in halides too weakly against divalent Cu and the metal, by 0.3 to 0.5 eV for each Cu atom in our tests against measurement. So it makes the real CuCl, CuBr and CuI unstable, and halides with less Cu too stable.", "Without a U, r²SCAN+rVV10 can turn an insulating oxide or halide with moments into a metal.", "r²SCAN+rVV10 can give a metal moments that are too large, or that the real one lacks, and can choose the wrong order."], "caution": "Some of these results are doubtful; see the notes after them.", "values": {"magnetic_order": "antiferromagnetic", "kind_of_order_is_decided_in_this_method": true, "net_moment_μB_per_formula_unit": 0.0, "site_moments_μB": {"Cu": [0.42, -0.42], "Cl1": [0.04, -0.04], "Cl2": [0.06, -0.06]}, "list_of_orders": [{"order": "the ground state's order (spins opposed in none of the Cu–Cu pairs at 5.39 Å and all at 6.81 Å)", "energy_meV_per_magnetic_atom": -4.7}, {"order": "spins opposed in all of the Cu–Cu pairs at 5.39 Å and all at 6.81 Å", "energy_meV_per_magnetic_atom": -4.3}, {"order": "parallel spins (0.2 μB on Ag)", "energy_meV_per_magnetic_atom": 0}, {"order": "spins opposed in all of the Cu–Cu pairs at 5.39 Å and none at 6.81 Å (0.2 μB on Ag)", "energy_meV_per_magnetic_atom": 0.5}]}, "structure": {"cell": {"a": 6.941, "c": 9.114}, "sites": [["Rb", "1a", 0, 0, 0], ["Rb", "2d", "1/3", "2/3", 0.3811], ["Ag", "1b", 0, 0, 0.5], ["Cu", "2d", "1/3", "2/3", 0.8019], ["Cl", "2d", "1/3", "2/3", 0.0395], ["Cl", "6i", 0.1674, 0.8326, 0.6825]], "relaxed_in": "r²SCAN+rVV10", "starting_structure": "a calculated one from the Alexandria database"}, "ground_state": {"method": "r²SCAN+rVV10", "program": "dft", "energy_above_hull_meV_per_atom": 53}, "notes_on_the_results": {"notes": ["By their coarse meshes of k-points, the list's energies can be several meV off.", "Spins are parallel out to 5.39 Å, and opposed in all of the Cu–Cu pairs at 6.81 Å and in none at 6.94 Å. The spins form (001) layers 3.6 to 5.5 Å apart, two up and two down.", "This is the lowest state found from 11 collinear starts. The list's distances and energies, per Cu, are from rougher runs with fewer k-points, on the structure relaxed from parallel spins. With the full k-points, and relaxed only where that promised a gain, this state lies 5.5 meV per Cu below parallel spins. Relaxing this order promised next to no gain, so its structure is the one to which the parallel start relaxed. The list leaves out further states, from +25 up.", "The Ag ions lie on a symmetry axis and, by a rough count from the net moment, may have their d level partly filled, and no run started from a Jahn–Teller distortion that alternates from ion to ion. So r²SCAN+rVV10 could have missed a gap that needs such a distortion, or an order of the orbitals or charges.", "The ground state's Fermi level lies about 0.2 eV below a gap of about 3.3 eV, with 4 holes between them for every 28 atoms."]}}